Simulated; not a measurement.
{"formula": "Y3Al5O12", "space_group": "Ia-3d", "property": "the elastic constants, and the bulk, shear and Young's moduli", "method": {"name": "small strains, starting from the crystal as relaxed in LAK", "program": "VASP 6.6.1", "run_in": "LAK", "as_run": ["VASP strained the relaxed crystal, in LAK."], "in_general": "The cell is strained slightly along each independent direction, its atoms are relaxed, and the elastic constants are read from the stresses, in the ground state's own method and magnetic order. The moduli are Hill's means for a dense polycrystal at 0 K. They say how a perfect crystal gives at first, and nothing of when it yields or breaks. Our DFT code, VASP or ABINIT gives the forces and stresses, and our own scripts fit the constants to them. Outside our DFT code they also relax the atoms, and they correct VASP's stress for its cutoff."}, "notes": ["VASP strained the relaxed crystal, in LAK."], "structure": {"cell": {"a": 12.079}, "sites": [["Y", "24c", 0.125, 0, 0.25], ["Al", "16a", 0, 0, 0], ["Al", "24d", 0.375, 0, 0.25], ["O", "96h", 0.031, 0.0496, 0.6489]], "relaxed_in": "LAK", "starting_structure": "a measured one from the Crystallography Open Database"}, "values": {"bulk_modulus_in_GPa": 186, "shear_modulus_in_GPa": 115, "Young's_modulus_in_GPa": 285}, "notes_on_the_results": {"notes": ["Elastic constants in GPa (atoms relaxed under strains of about 1%): C₁₁ = 336, C₁₂ = 111, C₄₄ = 116.", "A polycrystal, by Hill's mean: bulk modulus 186 GPa, shear modulus 115 GPa, Young's modulus 285 GPa, Poisson's ratio 0.24."]}, "run_times": {"this_calculation": ["The learned potential PET-OMat, finite-difference Hessian to precondition DFT's relaxation, 2 runs (80 atoms): 23 to 24 s each on 4 vCPUs (AMD EPYC).", "VASP, LAK relaxation in a fixed cell for the elastic constants, 2 runs (80 atoms, 3×3×3 k-mesh, 3 steps): 32 to 36 min each on 32 vCPUs (AMD EPYC).", "Together these used 36 vCPU-hours."]}}